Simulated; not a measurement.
{"material": "amorphous Ti₀.₈Ga₀.₂O₁.₉ on 4H-SiC", "family": "amorphous insulators on GaN and silicon carbide", "design": {"channel": "4H-SiC", "host": "Ti", "guest": "Ga", "share": 0.2, "nitrogen": 0}, "what": "one periodic stack of amorphous Ti₀.₈Ga₀.₂O₁.₉ and 4H-SiC(0001), with two interfaces", "formula": "Ga6Ti24C120H24O69Si120", "method": "Quenched from the melt with the learned potential PET-MAD, and partly relaxed in r²SCAN with the channel's inner planes held. The barriers use this stack's line-up, HSE06 edges for the channel, and dielectric-dependent PBE0 edges for the vibrating glass. The channel is two mirrored halves, whose backs are capped with hydrogen and face each other across a gap.", "check_against_measurements": {"summary": "Barriers for holes were compared with 18 photoemission values from three groups, mostly of simple oxides on GaN. A change of insulator within one group's values was 0.63 eV off, against 1.03 eV for predicting no change, but among the metal oxides alone it was hardly better than predicting no change. Barriers for electrons failed the same check (1.6 eV off, no better than no change), and oxynitrides, the interface's own dipole and the other properties are unchecked.", "properties": {"barrier for holes": {"bar": "missed, with an error in a change of 0.63 eV, where 0.5 was allowed and predicting no change gives 1.03", "least_change_taken_as_resolved": "0.65 eV"}}, "failed": {"barrier for electrons": "an error in a change of 1.63 eV, against a bar of 0.50 and 1.60 for predicting no change"}}, "known_limit": "Against 12 measured cases on GaN and SiC, ten of this method's conduction edges were within about 0.8 eV, as often high as low. MgO's was about 3 eV too low, and that of an oxide of Al and Ti 1.5 eV too high. So a change in the barrier for electrons between insulators was no better than predicting none.", "caveats": ["By our own rule, a cell is partly crystallised if its cations' strongest Bragg peak is over half a perfect crystal's. Glassy ones have 0.15 to 0.4 of it, and some lie between.", "The hybrid's gaps of these glasses can miss those of real films by about 2 eV either way. Silica's is 9.9 eV against a measured 8.9 (Afanas'ev and Stesmans, 2000), and MgO's barriers on GaN are 2.3 eV for holes and 0.1 for electrons, against a measured 1.2 and 2.8 (Supardan and colleagues, 2019)."], "quench_ps": 13.8, "partly_crystallised": false, "strongest_bragg_peak_of_the_cations": 0.231, "barriers_ev": {"electrons": -0.338, "holes": 2.035}, "r2scan_gap_at_one_k_point_ev": 1.609, "largest_force_left_ev_angstrom": 0.114, "structure_from_learned_potential": {"lattice_angstrom": [[9.228, 5.328, 0.0], [-9.228, 5.328, 0.0], [0.0, 0.0, 42.728]], "sites_fractional": [["Si", 0.0059, 0.514, 0.6432], ["Si", 0.1736, 0.84, 0.6416], ["Si", 0.9991, 0.0017, 0.6408], ["Si", 0.162, 0.3321, 0.6412], ["Si", 0.338, 0.6714, 0.6412], ["Si", 0.334, 0.1716, 0.6437], ["Si", 0.5009, 0.5051, 0.6408], ["Si", 0.6674, 0.838, 0.6404], ["Si", 0.4991, 0.0034, 0.6409], ["Si", 0.6667, 0.3414, 0.6422], ["Si", 0.8321, 0.6686, 0.6413], ["Si", 0.834, 0.1713, 0.6407], ["C", 0.1724, 0.6735, 0.6267], ["C", 0.3347, 0.0075, 0.6266], ["C", 0.1671, 0.1678, 0.627], ["C", 0.3317, 0.5004, 0.6272], ["C", 0.5017, 0.8379, 0.626], ["C", 0.4987, 0.3369, 0.6274], ["C", 0.6673, 0.6702, 0.626], ["C", 0.834, 0.0037, 0.626], ["C", 0.667, 0.1727, 0.6277], ["C", 0.8351, 0.5042, 0.6272], ["C", 0.0013, 0.8349, 0.6276], ["C", 0.0001, 0.3413, 0.6274], ["Si", 0.1677, 0.6677, 0.5826], ["Si", 0.3333, 0.0015, 0.5826], ["Si", 0.1671, 0.1666, 0.5827], ["Si", 0.3328, 0.4998, 0.5827], ["Si", 0.5, 0.834, 0.5822], ["Si", 0.4993, 0.3335, 0.5829], ["Si", 0.6667, 0.667, 0.5822], ["Si", 0.8333, 0.0005, 0.5822], ["Si", 0.6667, 0.168, 0.5829], ["Si", 0.8337, 0.5005, 0.5828], ["Si", 0.0002, 0.8334, 0.5828], ["Si", 0.0, 0.3353, 0.5829], ["C", 0.1667, 0.5, 0.5678], ["C", 0.3333, 0.8333, 0.5678], ["C", 0.1667, 1.0, 0.5678], ["C", 0.3333, 0.3333, 0.5678], ["C", 0.5, 0.6667, 0.5678], ["C", 0.5, 0.1667, 0.5678], ["C", 0.6667, 0.5, 0.5678], ["C", 0.8333, 0.8333, 0.5678], ["C", 0.6667, 1.0, 0.5678], ["C", 0.8333, 0.3333, 0.5678], ["C", 0.0, 0.6667, 0.5678], ["C", 0.0, 0.1667, 0.5678], ["Si", 0.1667, 0.5, 0.5235], ["Si", 0.3333, 0.8333, 0.5235], ["Si", 0.1667, 1.0, 0.5235], ["Si", 0.3333, 0.3333, 0.5235], ["Si", 0.5, 0.6667, 0.5235], ["Si", 0.5, 0.1667, 0.5235], ["Si", 0.6667, 0.5, 0.5235], ["Si", 0.8333, 0.8333, 0.5235], ["Si", 0.6667, 1.0, 0.5235], ["Si", 0.8333, 0.3333, 0.5235], ["Si", 0.0, 0.6667, 0.5235], ["Si", 0.0, 0.1667, 0.5235], ["C", 0.1667, 0.6667, 0.5088], ["C", 0.3333, 0.0, 0.5088], ["C", 0.1667, 0.1667, 0.5088], ["C", 0.3333, 0.5, 0.5088], ["C", 0.5, 0.8333, 0.5088], ["C", 0.5, 0.3333, 0.5088], ["C", 0.6667, 0.6667, 0.5088], ["C", 0.8333, 0.0, 0.5088], ["C", 0.6667, 0.1667, 0.5088], ["C", 0.8333, 0.5, 0.5088], ["C", 0.0, 0.8333, 0.5088], ["C", 0.0, 0.3333, 0.5088], ["Si", 0.1667, 0.6667, 0.4646], ["Si", 0.3333, 0.0, 0.4646], ["Si", 0.1667, 0.1667, 0.4646], ["Si", 0.3333, 0.5, 0.4646], ["Si", 0.5, 0.8333, 0.4646], ["Si", 0.5, 0.3333, 0.4646], ["Si", 0.6667, 0.6667, 0.4646], ["Si", 0.8333, 0.0, 0.4646], ["Si", 0.6667, 0.1667, 0.4646], ["Si", 0.8333, 0.5, 0.4646], ["Si", 0.0, 0.8333, 0.4646], ["Si", 0.0, 0.3333, 0.4646], ["C", 1.0, 0.5, 0.45], ["C", 0.1667, 0.8333, 0.45], ["C", 0.0, 0.0, 0.45], ["C", 0.1667, 0.3333, 0.45], ["C", 0.3333, 0.6667, 0.45], ["C", 0.3333, 0.1667, 0.45], ["C", 0.5, 0.5, 0.45], ["C", 0.6667, 0.8333, 0.45], ["C", 0.5, 1.0, 0.45], ["C", 0.6667, 0.3333, 0.45], ["C", 0.8333, 0.6667, 0.45], ["C", 0.8333, 0.1667, 0.45], ["Si", 1.0, 0.5, 0.4057], ["Si", 0.1667, 0.8333, 0.4057], ["Si", 0.0, 0.0, 0.4057], ["Si", 0.1667, 0.3333, 0.4057], ["Si", 0.3333, 0.6667, 0.4057], ["Si", 0.3333, 0.1667, 0.4057], ["Si", 0.5, 0.5, 0.4057], ["Si", 0.6667, 0.8333, 0.4057], ["Si", 0.5, 1.0, 0.4057], ["Si", 0.6667, 0.3333, 0.4057], ["Si", 0.8333, 0.6667, 0.4057], ["Si", 0.8333, 0.1667, 0.4057], ["C", 0.1667, 0.6667, 0.3909], ["C", 0.3333, 0.0, 0.3909], ["C", 0.1667, 0.1667, 0.3909], ["C", 0.3333, 0.5, 0.3909], ["C", 0.5, 0.8333, 0.3909], ["C", 0.5, 0.3333, 0.3909], ["C", 0.6667, 0.6667, 0.3909], ["C", 0.8333, 0.0, 0.3909], ["C", 0.6667, 0.1667, 0.3909], ["C", 0.8333, 0.5, 0.3909], ["C", 0.0, 0.8333, 0.3909], ["C", 0.0, 0.3333, 0.3909], ["H", 0.1667, 0.6667, 0.3659], ["H", 0.3333, 0.0, 0.3659], ["H", 0.1667, 0.1667, 0.3659], ["H", 0.3333, 0.5, 0.3659], ["H", 0.5, 0.8333, 0.3659], ["H", 0.5, 0.3333, 0.3659], ["H", 0.6667, 0.6667, 0.3659], ["H", 0.8333, 0.0, 0.3659], ["H", 0.6667, 0.1667, 0.3659], ["H", 0.8333, 0.5, 0.3659], ["H", 0.0, 0.8333, 0.3659], ["H", 0.0, 0.3333, 0.3659], ["Si", 0.0006, 0.4971, 0.0007], ["Si", 0.1628, 0.8313, 0.9982], ["Si", 0.9963, 0.0034, 0.9991], ["Si", 0.165, 0.3356, 0.0007], ["Si", 0.3371, 0.6704, 0.9993], ["Si", 0.3319, 0.1739, 0.9975], ["Si", 0.4994, 0.5031, 0.0015], ["Si", 0.6707, 0.8391, 0.9998], ["Si", 0.4973, 0.999, 0.0009], ["Si", 0.6653, 0.3297, 0.9991], ["Si", 0.8326, 0.6638, 0.9984], ["Si", 0.8297, 0.1668, 0.0006], ["C", 0.1676, 0.6673, 0.0143], ["C", 0.3297, 0.0024, 0.0125], ["C", 0.1653, 0.1679, 0.014], ["C", 0.3324, 0.5018, 0.0152], ["C", 0.5019, 0.8352, 0.015], ["C", 0.5005, 0.3349, 0.0141], ["C", 0.6688, 0.6694, 0.0138], ["C", 0.833, 0.0027, 0.0156], ["C", 0.6637, 0.1655, 0.0154], ["C", 0.8324, 0.4984, 0.014], ["C", 0.9971, 0.8338, 0.0132], ["C", 0.9979, 0.3316, 0.0153], ["Si", 0.1671, 0.667, 0.0585], ["Si", 0.3323, 0.0006, 0.058], ["Si", 0.1665, 0.1666, 0.0585], ["Si", 0.3329, 0.5004, 0.0591], ["Si", 0.5005, 0.8337, 0.059], ["Si", 0.5, 0.3331, 0.0586], ["Si", 0.6677, 0.6675, 0.0586], ["Si", 0.8332, 0.0004, 0.0592], ["Si", 0.6662, 0.1664, 0.0592], ["Si", 0.833, 0.4998, 0.0585], ["Si", 0.9993, 0.8333, 0.0581], ["Si", 0.9996, 0.3329, 0.0592], ["C", 0.1667, 0.5, 0.0735], ["C", 0.3333, 0.8333, 0.0735], ["C", 0.1667, 1.0, 0.0735], ["C", 0.3333, 0.3333, 0.0735], ["C", 0.5, 0.6667, 0.0735], ["C", 0.5, 0.1667, 0.0735], ["C", 0.6667, 0.5, 0.0735], ["C", 0.8333, 0.8333, 0.0735], ["C", 0.6667, 1.0, 0.0735], ["C", 0.8333, 0.3333, 0.0735], ["C", 0.0, 0.6667, 0.0735], ["C", 0.0, 0.1667, 0.0735], ["Si", 0.1667, 0.5, 0.1179], ["Si", 0.3333, 0.8333, 0.1179], ["Si", 0.1667, 1.0, 0.1179], ["Si", 0.3333, 0.3333, 0.1179], ["Si", 0.5, 0.6667, 0.1179], ["Si", 0.5, 0.1667, 0.1179], ["Si", 0.6667, 0.5, 0.1179], ["Si", 0.8333, 0.8333, 0.1179], ["Si", 0.6667, 1.0, 0.1179], ["Si", 0.8333, 0.3333, 0.1179], ["Si", 0.0, 0.6667, 0.1179], ["Si", 0.0, 0.1667, 0.1179], ["C", 0.1667, 0.6667, 0.1326], ["C", 0.3333, 0.0, 0.1326], ["C", 0.1667, 0.1667, 0.1326], ["C", 0.3333, 0.5, 0.1326], ["C", 0.5, 0.8333, 0.1326], ["C", 0.5, 0.3333, 0.1326], ["C", 0.6667, 0.6667, 0.1326], ["C", 0.8333, 0.0, 0.1326], ["C", 0.6667, 0.1667, 0.1326], ["C", 0.8333, 0.5, 0.1326], ["C", 0.0, 0.8333, 0.1326], ["C", 0.0, 0.3333, 0.1326], ["Si", 0.1667, 0.6667, 0.1768], ["Si", 0.3333, 0.0, 0.1768], ["Si", 0.1667, 0.1667, 0.1768], ["Si", 0.3333, 0.5, 0.1768], ["Si", 0.5, 0.8333, 0.1768], ["Si", 0.5, 0.3333, 0.1768], ["Si", 0.6667, 0.6667, 0.1768], ["Si", 0.8333, 0.0, 0.1768], ["Si", 0.6667, 0.1667, 0.1768], ["Si", 0.8333, 0.5, 0.1768], ["Si", 0.0, 0.8333, 0.1768], ["Si", 0.0, 0.3333, 0.1768], ["C", 1.0, 0.5, 0.1914], ["C", 0.1667, 0.8333, 0.1914], ["C", 0.0, 0.0, 0.1914], ["C", 0.1667, 0.3333, 0.1914], ["C", 0.3333, 0.6667, 0.1914], ["C", 0.3333, 0.1667, 0.1914], ["C", 0.5, 0.5, 0.1914], ["C", 0.6667, 0.8333, 0.1914], ["C", 0.5, 1.0, 0.1914], ["C", 0.6667, 0.3333, 0.1914], ["C", 0.8333, 0.6667, 0.1914], ["C", 0.8333, 0.1667, 0.1914], ["Si", 1.0, 0.5, 0.2357], ["Si", 0.1667, 0.8333, 0.2357], ["Si", 0.0, 0.0, 0.2357], ["Si", 0.1667, 0.3333, 0.2357], ["Si", 0.3333, 0.6667, 0.2357], ["Si", 0.3333, 0.1667, 0.2357], ["Si", 0.5, 0.5, 0.2357], ["Si", 0.6667, 0.8333, 0.2357], ["Si", 0.5, 1.0, 0.2357], ["Si", 0.6667, 0.3333, 0.2357], ["Si", 0.8333, 0.6667, 0.2357], ["Si", 0.8333, 0.1667, 0.2357], ["C", 0.1667, 0.6667, 0.2505], ["C", 0.3333, 0.0, 0.2505], ["C", 0.1667, 0.1667, 0.2505], ["C", 0.3333, 0.5, 0.2505], ["C", 0.5, 0.8333, 0.2505], ["C", 0.5, 0.3333, 0.2505], ["C", 0.6667, 0.6667, 0.2505], ["C", 0.8333, 0.0, 0.2505], ["C", 0.6667, 0.1667, 0.2505], ["C", 0.8333, 0.5, 0.2505], ["C", 0.0, 0.8333, 0.2505], ["C", 0.0, 0.3333, 0.2505], ["H", 0.1667, 0.6667, 0.2755], ["H", 0.3333, 0.0, 0.2755], ["H", 0.1667, 0.1667, 0.2755], ["H", 0.3333, 0.5, 0.2755], ["H", 0.5, 0.8333, 0.2755], ["H", 0.5, 0.3333, 0.2755], ["H", 0.6667, 0.6667, 0.2755], ["H", 0.8333, 0.0, 0.2755], ["H", 0.6667, 0.1667, 0.2755], ["H", 0.8333, 0.5, 0.2755], ["H", 0.0, 0.8333, 0.2755], ["H", 0.0, 0.3333, 0.2755], ["O", 0.248, 0.061, 0.7377], ["Ti", 0.6573, 0.6112, 0.926], ["O", 0.3622, 0.6718, 0.6793], ["O", 0.1324, 0.2834, 0.8439], ["O", 0.9732, 0.2388, 0.9077], ["O", 0.8914, 0.8362, 0.7789], ["O", 0.787, 0.4687, 0.7363], ["O", 0.3667, 0.7934, 0.9023], ["O", 0.36, 0.6857, 0.9616], ["O", 0.6168, 0.925, 0.7414], ["O", 0.5101, 0.9693, 0.7963], ["O", 0.8181, 0.1647, 0.9622], ["Ti", 0.8797, 0.6793, 0.8017], ["O", 0.2624, 0.4317, 0.9099], ["O", 0.6884, 0.6879, 0.7275], ["O", 0.1706, 0.3488, 0.9625], ["O", 0.4851, 0.403, 0.7361], ["O", 0.0577, 0.3791, 0.7886], ["Ti", 0.6669, 0.493, 0.7105], ["Ti", 0.9079, 0.4254, 0.7583], ["O", 0.5591, 0.6994, 0.9124], ["Ti", 0.1003, 0.4116, 0.9268], ["O", 0.8824, 0.721, 0.841], ["Ti", 0.0192, 0.2089, 0.7716], ["Ti", 0.5137, 0.6785, 0.7022], ["O", 0.0916, 0.8231, 0.8928], ["Ti", 0.5188, 0.5343, 0.7743], ["O", 0.3408, 0.1054, 0.8119], ["O", 0.6037, 0.1935, 0.8415], ["Ga", 0.3064, 0.2461, 0.723], ["Ti", 0.6855, 0.1234, 0.8152], ["O", 0.0752, 0.5527, 0.7405], ["Ti", 0.8427, 0.0275, 0.935], ["O", 0.1393, 0.3017, 0.6789], ["O", 0.842, 0.1647, 0.6789], ["O", 0.9037, 0.9911, 0.7327], ["O", 0.5303, 0.1345, 0.7315], ["O", 0.0336, 0.0144, 0.8516], ["O", 0.4875, 0.0009, 0.6785], ["O", 0.3381, 0.1721, 0.683], ["O", 0.1427, 0.2584, 0.7351], ["O", 0.8897, 0.2382, 0.737], ["O", 0.977, 0.0159, 0.9613], ["Ti", 0.367, 0.368, 0.9348], ["O", 0.024, 0.5556, 0.6804], ["O", 0.1474, 0.8153, 0.9604], ["Ti", 0.3117, 0.9273, 0.8106], ["O", 0.8191, 0.1251, 0.8445], ["Ga", 0.0937, 0.9527, 0.7651], ["Ti", 0.9721, 0.1416, 0.8659], ["O", 0.684, 0.5584, 0.7904], ["O", 0.4957, 0.9937, 0.962], ["O", 0.6619, 0.8292, 0.6788], ["O", 0.3223, 0.9235, 0.8537], ["O", 0.498, 0.5116, 0.9631], ["O", 0.5269, 0.4272, 0.9117], ["O", 0.0779, 0.5761, 0.9097], ["O", 0.414, 0.6278, 0.7411], ["Ti", 0.1129, 0.7009, 0.7128], ["O", 0.6617, 0.006, 0.9174], ["O", 0.9861, 0.9981, 0.6795], ["O", 0.7391, 0.2479, 0.7816], ["O", 0.1518, 0.617, 0.8482], ["O", 0.1239, 0.8404, 0.7946], ["O", 0.3519, 0.2384, 0.8616], ["Ti", 0.4376, 0.1297, 0.8637], ["O", 0.117, 0.1257, 0.7886], ["O", 0.9443, 0.5427, 0.7952], ["O", 0.3787, 0.4053, 0.7997], ["Ga", 0.0082, 0.6529, 0.9407], ["O", 0.0027, 0.4902, 0.9624], ["Ti", 0.9832, 0.1673, 0.7037], ["Ti", 0.375, 0.0104, 0.7107], ["O", 0.6847, 0.8535, 0.9613], ["O", 0.8214, 0.6661, 0.68], ["Ga", 0.6845, 0.1239, 0.7453], ["Ti", 0.9484, 0.8445, 0.8759], ["Ti", 0.1991, 0.7343, 0.8811], ["O", 0.2885, 0.714, 0.7924], ["O", 0.8314, 0.6462, 0.9591], ["Ti", 0.4961, 0.8086, 0.9307], ["O", 0.3116, 0.8307, 0.7323], ["O", 0.8034, 0.6859, 0.9001], ["O", 0.5094, 0.1458, 0.9037], ["O", 0.1915, 0.8496, 0.6797], ["Ga", 0.122, 0.5586, 0.8083], ["Ti", 0.4336, 0.7858, 0.7641], ["Ti", 0.2577, 0.238, 0.8248], ["O", 0.661, 0.3682, 0.6801], ["Ga", 0.8795, 0.8276, 0.7078], ["O", 0.5096, 0.5215, 0.6799], ["Ti", 0.6169, 0.1417, 0.9356], ["Ti", 0.753, 0.8866, 0.7661], ["O", 0.6577, 0.3031, 0.9611], ["O", 0.8229, 0.0568, 0.7865], ["O", 0.8871, 0.9707, 0.8982], ["O", 0.5802, 0.7413, 0.7852], ["O", 0.3338, 0.2076, 0.9597], ["O", 0.0155, 0.79, 0.7292]]}, "structure_after_r2scan": {"lattice_angstrom": [[9.228, 5.328, 0.0], [-9.228, 5.328, 0.0], [0.0, 0.0, 42.728]], "sites_fractional": [["Si", 0.0056, 0.509, 0.6428], ["Si", 0.1732, 0.8357, 0.6419], ["Si", 0.9994, 0.9982, 0.6405], ["Si", 0.1619, 0.3286, 0.6414], ["Si", 0.3385, 0.668, 0.6412], ["Si", 0.3342, 0.1674, 0.6436], ["Si", 0.5012, 0.5018, 0.6409], ["Si", 0.668, 0.8344, 0.6403], ["Si", 0.4992, 0.9997, 0.641], ["Si", 0.6668, 0.3372, 0.6419], ["Si", 0.8318, 0.6646, 0.6411], ["Si", 0.8341, 0.1672, 0.6409], ["C", 0.1724, 0.6698, 0.6268], ["C", 0.3345, 0.0035, 0.6268], ["C", 0.1675, 0.165, 0.6272], ["C", 0.3317, 0.4971, 0.6275], ["C", 0.5021, 0.8349, 0.6261], ["C", 0.4989, 0.3338, 0.6275], ["C", 0.6674, 0.667, 0.626], ["C", 0.8343, 0.0006, 0.626], ["C", 0.6672, 0.169, 0.6279], ["C", 0.8351, 0.5007, 0.6271], ["C", 0.0015, 0.8317, 0.6278], ["C", 0.0001, 0.3375, 0.6274], ["Si", 0.1679, 0.6672, 0.5827], ["Si", 0.3331, 0.0008, 0.5827], ["Si", 0.1672, 0.1661, 0.5827], ["Si", 0.3327, 0.4991, 0.5827], ["Si", 0.5001, 0.8335, 0.5823], ["Si", 0.4993, 0.333, 0.5828], ["Si", 0.6667, 0.6665, 0.5822], ["Si", 0.8332, 0.9999, 0.5822], ["Si", 0.6668, 0.1674, 0.5829], ["Si", 0.8337, 0.4998, 0.5827], ["Si", 0.0003, 0.8328, 0.5828], ["Si", 0.9999, 0.3346, 0.5829], ["C", 0.1667, 0.5, 0.5678], ["C", 0.3333, 0.8333, 0.5678], ["C", 0.1667, 1.0, 0.5678], ["C", 0.3333, 0.3333, 0.5678], ["C", 0.5, 0.6667, 0.5678], ["C", 0.5, 0.1667, 0.5678], ["C", 0.6667, 0.5, 0.5678], ["C", 0.8333, 0.8333, 0.5678], ["C", 0.6667, 1.0, 0.5678], ["C", 0.8333, 0.3333, 0.5678], ["C", 0.0, 0.6667, 0.5678], ["C", 0.0, 0.1667, 0.5678], ["Si", 0.1667, 0.5, 0.5235], ["Si", 0.3333, 0.8333, 0.5235], ["Si", 0.1667, 1.0, 0.5235], ["Si", 0.3333, 0.3333, 0.5235], ["Si", 0.5, 0.6667, 0.5235], ["Si", 0.5, 0.1667, 0.5235], ["Si", 0.6667, 0.5, 0.5235], ["Si", 0.8333, 0.8333, 0.5235], ["Si", 0.6667, 1.0, 0.5235], ["Si", 0.8333, 0.3333, 0.5235], ["Si", 0.0, 0.6667, 0.5235], ["Si", 0.0, 0.1667, 0.5235], ["C", 0.1667, 0.6667, 0.5088], ["C", 0.3333, 0.0, 0.5088], ["C", 0.1667, 0.1667, 0.5088], ["C", 0.3333, 0.5, 0.5088], ["C", 0.5, 0.8333, 0.5088], ["C", 0.5, 0.3333, 0.5088], ["C", 0.6667, 0.6667, 0.5088], ["C", 0.8333, 0.0, 0.5088], ["C", 0.6667, 0.1667, 0.5088], ["C", 0.8333, 0.5, 0.5088], ["C", 0.0, 0.8333, 0.5088], ["C", 0.0, 0.3333, 0.5088], ["Si", 0.1667, 0.6667, 0.4646], ["Si", 0.3333, 0.0, 0.4646], ["Si", 0.1667, 0.1667, 0.4646], ["Si", 0.3333, 0.5, 0.4646], ["Si", 0.5, 0.8333, 0.4646], ["Si", 0.5, 0.3333, 0.4646], ["Si", 0.6667, 0.6667, 0.4646], ["Si", 0.8333, 0.0, 0.4646], ["Si", 0.6667, 0.1667, 0.4646], ["Si", 0.8333, 0.5, 0.4646], ["Si", 0.0, 0.8333, 0.4646], ["Si", 0.0, 0.3333, 0.4646], ["C", 1.0, 0.5, 0.45], ["C", 0.1667, 0.8333, 0.45], ["C", 0.0, 0.0, 0.45], ["C", 0.1667, 0.3333, 0.45], ["C", 0.3333, 0.6667, 0.45], ["C", 0.3333, 0.1667, 0.45], ["C", 0.5, 0.5, 0.45], ["C", 0.6667, 0.8333, 0.45], ["C", 0.5, 1.0, 0.45], ["C", 0.6667, 0.3333, 0.45], ["C", 0.8333, 0.6667, 0.45], ["C", 0.8333, 0.1667, 0.45], ["Si", 1.0, 0.5, 0.4057], ["Si", 0.1667, 0.8333, 0.4057], ["Si", 0.0, 0.0, 0.4057], ["Si", 0.1667, 0.3333, 0.4057], ["Si", 0.3333, 0.6667, 0.4057], ["Si", 0.3333, 0.1667, 0.4057], ["Si", 0.5, 0.5, 0.4057], ["Si", 0.6667, 0.8333, 0.4057], ["Si", 0.5, 1.0, 0.4057], ["Si", 0.6667, 0.3333, 0.4057], ["Si", 0.8333, 0.6667, 0.4057], ["Si", 0.8333, 0.1667, 0.4057], ["C", 0.1667, 0.6667, 0.3909], ["C", 0.3333, 0.0, 0.3909], ["C", 0.1667, 0.1667, 0.3909], ["C", 0.3333, 0.5, 0.3909], ["C", 0.5, 0.8333, 0.3909], ["C", 0.5, 0.3333, 0.3909], ["C", 0.6667, 0.6667, 0.3909], ["C", 0.8333, 0.0, 0.3909], ["C", 0.6667, 0.1667, 0.3909], ["C", 0.8333, 0.5, 0.3909], ["C", 0.0, 0.8333, 0.3909], ["C", 0.0, 0.3333, 0.3909], ["H", 0.1667, 0.6667, 0.3659], ["H", 0.3333, 0.0, 0.3659], ["H", 0.1667, 0.1667, 0.3659], ["H", 0.3333, 0.5, 0.3659], ["H", 0.5, 0.8333, 0.3659], ["H", 0.5, 0.3333, 0.3659], ["H", 0.6667, 0.6667, 0.3659], ["H", 0.8333, 0.0, 0.3659], ["H", 0.6667, 0.1667, 0.3659], ["H", 0.8333, 0.5, 0.3659], ["H", 0.0, 0.8333, 0.3659], ["H", 0.0, 0.3333, 0.3659], ["Si", 1.0, 0.4966, 0.0002], ["Si", 0.1625, 0.8286, 0.9984], ["Si", 0.9957, 0.0008, 0.9994], ["Si", 0.1649, 0.3334, 0.0012], ["Si", 0.3371, 0.6683, 0.9997], ["Si", 0.3308, 0.1695, 0.9985], ["Si", 0.4987, 0.4998, 0.0018], ["Si", 0.6694, 0.8369, 0.0003], ["Si", 0.4968, 0.9963, 0.0013], ["Si", 0.6645, 0.3269, 0.9992], ["Si", 0.8316, 0.6615, 0.9977], ["Si", 0.8295, 0.1649, 0.0004], ["C", 0.1675, 0.6652, 0.0142], ["C", 0.3295, 0.9995, 0.0128], ["C", 0.1645, 0.1656, 0.0143], ["C", 0.3323, 0.4997, 0.0153], ["C", 0.501, 0.8331, 0.0154], ["C", 0.5, 0.3323, 0.0143], ["C", 0.668, 0.6671, 0.0136], ["C", 0.8326, 0.0011, 0.0156], ["C", 0.6636, 0.1633, 0.0154], ["C", 0.8317, 0.4968, 0.0136], ["C", 0.9965, 0.8317, 0.0129], ["C", 0.9975, 0.3306, 0.0148], ["Si", 0.167, 0.6665, 0.0585], ["Si", 0.3321, 1.0, 0.0581], ["Si", 0.1661, 0.1661, 0.0587], ["Si", 0.3329, 0.5001, 0.0592], ["Si", 0.5003, 0.8333, 0.0591], ["Si", 0.5, 0.3327, 0.0587], ["Si", 0.6676, 0.667, 0.0585], ["Si", 0.8331, 0.0003, 0.0592], ["Si", 0.6663, 0.166, 0.0591], ["Si", 0.8328, 0.4995, 0.0583], ["Si", 0.9989, 0.8327, 0.0579], ["Si", 0.9993, 0.3326, 0.059], ["C", 0.1667, 0.5, 0.0735], ["C", 0.3333, 0.8333, 0.0735], ["C", 0.1667, 1.0, 0.0735], ["C", 0.3333, 0.3333, 0.0735], ["C", 0.5, 0.6667, 0.0735], ["C", 0.5, 0.1667, 0.0735], ["C", 0.6667, 0.5, 0.0735], ["C", 0.8333, 0.8333, 0.0735], ["C", 0.6667, 1.0, 0.0735], ["C", 0.8333, 0.3333, 0.0735], ["C", 0.0, 0.6667, 0.0735], ["C", 0.0, 0.1667, 0.0735], ["Si", 0.1667, 0.5, 0.1179], ["Si", 0.3333, 0.8333, 0.1179], ["Si", 0.1667, 1.0, 0.1179], ["Si", 0.3333, 0.3333, 0.1179], ["Si", 0.5, 0.6667, 0.1179], ["Si", 0.5, 0.1667, 0.1179], ["Si", 0.6667, 0.5, 0.1179], ["Si", 0.8333, 0.8333, 0.1179], ["Si", 0.6667, 1.0, 0.1179], ["Si", 0.8333, 0.3333, 0.1179], ["Si", 0.0, 0.6667, 0.1179], ["Si", 0.0, 0.1667, 0.1179], ["C", 0.1667, 0.6667, 0.1326], ["C", 0.3333, 0.0, 0.1326], ["C", 0.1667, 0.1667, 0.1326], ["C", 0.3333, 0.5, 0.1326], ["C", 0.5, 0.8333, 0.1326], ["C", 0.5, 0.3333, 0.1326], ["C", 0.6667, 0.6667, 0.1326], ["C", 0.8333, 0.0, 0.1326], ["C", 0.6667, 0.1667, 0.1326], ["C", 0.8333, 0.5, 0.1326], ["C", 0.0, 0.8333, 0.1326], ["C", 0.0, 0.3333, 0.1326], ["Si", 0.1667, 0.6667, 0.1768], ["Si", 0.3333, 0.0, 0.1768], ["Si", 0.1667, 0.1667, 0.1768], ["Si", 0.3333, 0.5, 0.1768], ["Si", 0.5, 0.8333, 0.1768], ["Si", 0.5, 0.3333, 0.1768], ["Si", 0.6667, 0.6667, 0.1768], ["Si", 0.8333, 0.0, 0.1768], ["Si", 0.6667, 0.1667, 0.1768], ["Si", 0.8333, 0.5, 0.1768], ["Si", 0.0, 0.8333, 0.1768], ["Si", 0.0, 0.3333, 0.1768], ["C", 1.0, 0.5, 0.1914], ["C", 0.1667, 0.8333, 0.1914], ["C", 0.0, 0.0, 0.1914], ["C", 0.1667, 0.3333, 0.1914], ["C", 0.3333, 0.6667, 0.1914], ["C", 0.3333, 0.1667, 0.1914], ["C", 0.5, 0.5, 0.1914], ["C", 0.6667, 0.8333, 0.1914], ["C", 0.5, 1.0, 0.1914], ["C", 0.6667, 0.3333, 0.1914], ["C", 0.8333, 0.6667, 0.1914], ["C", 0.8333, 0.1667, 0.1914], ["Si", 1.0, 0.5, 0.2357], ["Si", 0.1667, 0.8333, 0.2357], ["Si", 0.0, 0.0, 0.2357], ["Si", 0.1667, 0.3333, 0.2357], ["Si", 0.3333, 0.6667, 0.2357], ["Si", 0.3333, 0.1667, 0.2357], ["Si", 0.5, 0.5, 0.2357], ["Si", 0.6667, 0.8333, 0.2357], ["Si", 0.5, 1.0, 0.2357], ["Si", 0.6667, 0.3333, 0.2357], ["Si", 0.8333, 0.6667, 0.2357], ["Si", 0.8333, 0.1667, 0.2357], ["C", 0.1667, 0.6667, 0.2505], ["C", 0.3333, 0.0, 0.2505], ["C", 0.1667, 0.1667, 0.2505], ["C", 0.3333, 0.5, 0.2505], ["C", 0.5, 0.8333, 0.2505], ["C", 0.5, 0.3333, 0.2505], ["C", 0.6667, 0.6667, 0.2505], ["C", 0.8333, 0.0, 0.2505], ["C", 0.6667, 0.1667, 0.2505], ["C", 0.8333, 0.5, 0.2505], ["C", 0.0, 0.8333, 0.2505], ["C", 0.0, 0.3333, 0.2505], ["H", 0.1667, 0.6667, 0.2755], ["H", 0.3333, 0.0, 0.2755], ["H", 0.1667, 0.1667, 0.2755], ["H", 0.3333, 0.5, 0.2755], ["H", 0.5, 0.8333, 0.2755], ["H", 0.5, 0.3333, 0.2755], ["H", 0.6667, 0.6667, 0.2755], ["H", 0.8333, 0.0, 0.2755], ["H", 0.6667, 0.1667, 0.2755], ["H", 0.8333, 0.5, 0.2755], ["H", 0.0, 0.8333, 0.2755], ["H", 0.0, 0.3333, 0.2755], ["O", 0.2483, 0.0454, 0.7374], ["Ti", 0.6537, 0.5877, 0.9262], ["O", 0.364, 0.6676, 0.6794], ["O", 0.1291, 0.2475, 0.8438], ["O", 0.9695, 0.2076, 0.9078], ["O", 0.8891, 0.8142, 0.7796], ["O", 0.7838, 0.4524, 0.7366], ["O", 0.37, 0.777, 0.9013], ["O", 0.3641, 0.6812, 0.9618], ["O", 0.6105, 0.8976, 0.7405], ["O", 0.5027, 0.9381, 0.7967], ["O", 0.8173, 0.1615, 0.9616], ["Ti", 0.8828, 0.6566, 0.8017], ["O", 0.2541, 0.4088, 0.909], ["O", 0.692, 0.6799, 0.7283], ["O", 0.1716, 0.3426, 0.9627], ["O", 0.4871, 0.388, 0.7358], ["O", 0.0514, 0.3493, 0.7889], ["Ti", 0.6681, 0.4828, 0.7102], ["Ti", 0.9024, 0.4031, 0.758], ["O", 0.5625, 0.6853, 0.9144], ["Ti", 0.0957, 0.3897, 0.9263], ["O", 0.8953, 0.6936, 0.8411], ["Ti", 0.0123, 0.1802, 0.7714], ["Ti", 0.5146, 0.6743, 0.7021], ["O", 0.0737, 0.7778, 0.8986], ["Ti", 0.5191, 0.5125, 0.7743], ["O", 0.3352, 0.0775, 0.8093], ["O", 0.5981, 0.1553, 0.842], ["Ga", 0.3061, 0.231, 0.7226], ["Ti", 0.6821, 0.091, 0.8148], ["O", 0.0681, 0.5341, 0.7405], ["Ti", 0.846, 0.0211, 0.9341], ["O", 0.1379, 0.2974, 0.6792], ["O", 0.8429, 0.1581, 0.679], ["O", 0.9045, 0.9762, 0.7332], ["O", 0.5298, 0.1138, 0.7326], ["O", 0.0286, 0.9779, 0.8531], ["O", 0.4876, 0.9922, 0.6786], ["O", 0.3381, 0.1632, 0.6828], ["O", 0.1408, 0.2389, 0.7354], ["O", 0.8873, 0.2181, 0.7371], ["O", 0.9771, 0.0132, 0.9614], ["Ti", 0.3606, 0.3533, 0.9363], ["O", 0.0222, 0.5453, 0.6804], ["O", 0.1513, 0.8124, 0.9607], ["Ti", 0.306, 0.9015, 0.8107], ["O", 0.8162, 0.0891, 0.844], ["Ga", 0.0925, 0.9305, 0.7646], ["Ti", 0.968, 0.1059, 0.8658], ["O", 0.683, 0.5378, 0.7907], ["O", 0.4972, 0.9881, 0.9623], ["O", 0.6652, 0.823, 0.6788], ["O", 0.3042, 0.8997, 0.8546], ["O", 0.4957, 0.501, 0.9632], ["O", 0.5182, 0.4062, 0.9126], ["O", 0.084, 0.5514, 0.9091], ["O", 0.412, 0.6065, 0.7405], ["Ti", 0.1115, 0.6854, 0.7126], ["O", 0.6622, 0.996, 0.9173], ["O", 0.9879, 0.993, 0.6795], ["O", 0.7342, 0.22, 0.7821], ["O", 0.1613, 0.5932, 0.848], ["O", 0.1203, 0.8135, 0.7933], ["O", 0.3575, 0.2156, 0.8596], ["Ti", 0.4369, 0.1029, 0.865], ["O", 0.1116, 0.0984, 0.7884], ["O", 0.9412, 0.5157, 0.7957], ["O", 0.377, 0.381, 0.7991], ["Ga", 0.0205, 0.6547, 0.9385], ["O", 0.0018, 0.4904, 0.9618], ["Ti", 0.9845, 0.1574, 0.7031], ["Ti", 0.3737, 0.9944, 0.711], ["O", 0.682, 0.8531, 0.9619], ["O", 0.8209, 0.6575, 0.68], ["Ga", 0.6825, 0.0975, 0.7452], ["Ti", 0.9406, 0.81, 0.878], ["Ti", 0.2024, 0.7089, 0.8809], ["O", 0.2806, 0.6845, 0.7915], ["O", 0.8279, 0.6433, 0.9582], ["Ti", 0.5025, 0.7993, 0.9315], ["O", 0.3088, 0.8126, 0.7321], ["O", 0.7855, 0.6489, 0.8966], ["O", 0.5075, 0.1301, 0.9045], ["O", 0.1906, 0.84, 0.6802], ["Ga", 0.1185, 0.5288, 0.8084], ["Ti", 0.4276, 0.7603, 0.7641], ["Ti", 0.2603, 0.2139, 0.8236], ["O", 0.6605, 0.3596, 0.6801], ["Ga", 0.8815, 0.8186, 0.7072], ["O", 0.5117, 0.5178, 0.6801], ["Ti", 0.6213, 0.1348, 0.9369], ["Ti", 0.7477, 0.8551, 0.7652], ["O", 0.6555, 0.2973, 0.9611], ["O", 0.8139, 0.0283, 0.7853], ["O", 0.8806, 0.9385, 0.8993], ["O", 0.5752, 0.7165, 0.7852], ["O", 0.3297, 0.1956, 0.9603], ["O", 0.0139, 0.7753, 0.729]]}, "definitions": "The barrier for holes is the channel's valence edge less the insulator's, and that for electrons is the insulator's conduction edge less the channel's. By our own rule, the glass's valence edge passes over one filled level for every 20 anions, which in oxides usually puts it 0.2 to 0.7 eV under the highest, and with nitrogen can put it further. Its conduction edge passes over up to as many empty levels that are spread over fewer than ten atoms.", "run_times": ["r²SCAN and HSE06 on the channel's crystal (8 atoms): 8 s on 16 vCPUs (Intel Xeon).", "melt, quench and vibrations of the glass with PET-MAD, 6 runs (116 atoms): 2,723 to 2,980 s each on 4 vCPUs (AMD EPYC).", "r²SCAN relaxation of the glass in the DFT code, 6 runs (116 atoms): 163 to 1,344 s each on 16 vCPUs (AMD EPYC).", "levels of the glass in the DFT code, once with HSE06 and twice with dielectric-dependent PBE0, 6 runs (116 atoms): 419 to 991 s each on 16 vCPUs (AMD EPYC, Intel Xeon).", "melt and quench of the insulator on the channel with PET-MAD, 10 runs (267 atoms): 665 to 1,457 s each on 16 vCPUs (AMD EPYC, Intel Xeon).", "r²SCAN relaxation of the stack in the DFT code, 10 runs (363 atoms): 190 to 359 s each on 16 vCPUs (AMD EPYC, Intel Xeon)."]}